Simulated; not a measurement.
{"formula": "Y6GeC2Se3", "space_group": "C2/m", "property": "band gap", "method": {"name": "HSE06, without phonons or spin–orbit coupling", "program": "dft", "known_error": "In our tests HSE06 closed several narrow gaps, of up to 0.3 eV, and an optical one of 0.75 eV. A zero can also be false where the real crystal has a lower symmetry."}, "notes": ["The calculation keeps the crystal's symmetry, so it could miss a gap that needs orbitals or charges to order, or atoms to pair."], "values": {"band_gap_eV": 0.0}, "structure": {"cell": {"a": 17.401, "b": 3.862, "c": 8.08, "beta": 105.11}, "sites": [["Y", "4i", 0.1684, 0, 0.1221], ["Y", "4i", 0.1792, 0, 0.5586], ["Y", "4i", 0.4827, 0, 0.7438], ["Ge", "2a", 0, 0, 0], ["C", "4i", 0.3285, 0, 0.6581], ["Se", "2c", 0, 0, 0.5], ["Se", "4i", 0.3363, 0, 0.1692]], "relaxed_in": "r²SCAN", "starting_structure": "a calculated one from the Alexandria database"}, "ground_state": {"method": "r²SCAN", "program": "dft", "energy_above_hull_meV_per_atom": 51, "band_gap_eV": 0.0, "magnetic_order": "none"}, "notes_on_the_results": {"notes": ["The valence and conduction bands overlap, by at least 0.58 eV."]}, "run_times": {"this_property": ["HSE06 single point with band energies (12 atoms, 80 k-points, bands at 7 k-points): 36 s on 16 vCPUs (AMD EPYC)."]}}